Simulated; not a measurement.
{"subject": "A step of wet etching: the B–O bond of [B(OH)₃–OSiH₃]⁻, attacked in water by HF₂⁻, with 3 further water molecules", "context": "The cluster is a free molecule that stands for one site of borosilicate glass, with no lattice to hold it. The etchant is met in buffered and dilute HF. Clusters and etchants are crossed systematically, so this needn't be a workable etch, and one step's rate isn't a film's etch rate.", "cluster_smiles": "O[B-:1](O)(O)[O:2][SiH3]", "etchant_smiles": "[F-:3].F", "numbered_atoms": "1 is the centre, 2 leaves it, and 3 or an atom like it attacks. Protons on N, O, S and halogens are free to move, so the names are of the starting forms.", "total_charge": -2, "method": {"search": "A learned potential (OrbMol-v2), with a correction for the solvent that we fitted to DFT, searched at random for the complexes, intermediates and saddles, with protons passing directly or by way of the other molecules. It kept only paths on which the named etchant breaks the named bond, though a water may bind the centre too, and which leave the cluster's other bonds whole. So an attack by another of the molecules, on another bond or on a capping group may be faster. Most of that search ran on a quicker network that we taught to copy the potential, which then refined the lowest. All structures are closed shells, so no path by way of radicals, or of the solid's own electrons and holes, was searched.", "structures_and_vibrations": "B3LYP-D4 in PySCF, in a C-PCM continuum of water with SMD's radii (but at least 2 Å for metals), then converged the lowest candidates, followed each saddle downhill to both its ends by relaxations in short steps, and gave the vibrations, by differences of its forces. Its basis is def2-SVP on H to F, and def2-TZVP on heavier atoms without the main groups' f functions, with diffuse functions on N, chalcogens and halogens. Every structure, vibration and energy here is from DFT or beyond. ", "energies": "Final energies are single points by PySCF, in the def2-TZVPD basis with density fitting, in SMD's continuum of water at 25 °C, with SMD18's radii for Br and I and at least 2 Å for each metal. Elements past Kr have def2's scalar-relativistic core potentials, and there is no other relativity, no spin–orbit coupling and no counterpoise correction. The second continuum is C-PCM, with 1.2 times the van der Waals radii (1.32 Å for H, and at least 2.4 Å for metals) and no surface tensions. The values in a vacuum are on the same structures. There most ions with two or more negative charges don't bind their last electrons, which only the basis holds in. CCSD(T) is a composite estimate of its basis limit in a vacuum, with ωB97M-V's solvation energy added: Hartree–Fock in quadruple zeta, MP2's correlation extrapolated from triple and quadruple zeta (both by PySCF), and Psi4's DLPNO-CCSD(T) less its local MP2 in triple zeta, with its normal cut-offs, but for a tight one on pairs and looser ones on triples. The bases are jun-cc-pV(n+d)Z for H, B to F and Al to Cl, cc-pwCVnZ for the d block, and aug-cc-pwCVnZ less its highest diffuse shell for the heavier p block, with core potentials from Cu on. The d block's outer cores and the heavier p block's d shells are correlated, and other cores are frozen. On 14 small reactions of ours, the local approximation was 0.014 eV (0.6% of their mean size) from canonical CCSD(T) on average, and at most 0.04 eV (3%), and bound every complex a little too weakly.", "charges_and_bond_orders": "Charges, Wiberg's bond orders (both in intrinsic atomic orbitals) and frontier levels are ωB97M-V's in SMD. Atoms are numbered by their lines in that point's own structure, and angles are in degrees.", "free_energies": "A free energy adds to each method's energy the zero-point and thermal terms of a rigid rotor and harmonic oscillator, with Grimme's free-rotor entropy for soft modes, at 1 mol/L. Each state is the lowest arrangement that was found for it, with no symmetry number or entropy of conformers, so values are for one bond. Changes of conformer and of hydrogen bonds, the moves of protons away from an intermediate's centre or within the reactants' and products' complexes, and a metal's uptake of water are all taken to be fast.", "barriers_and_rates": "The barrier is the largest rise in free energy along the path, from the separate reactants, their complex, or any intermediate that is reached before that rise's top. B3LYP-D4, with estimated thermal terms, judges which minima off the path are so reached. But where such a minimum seemed deep enough to raise the barrier, and its way in lay within about 30 kJ/mol of that top, ωB97M-V at 25 °C settles it for all methods. Every method's barrier is along the path that is lowest by ωB97M-V, which needn't be its own lowest. Rates are Eyring's, with no tunnelling or recrossing. The continuum is that of pure water at 25 °C at every temperature, which is a rough stand-in for a hot or concentrated bath, and its own entropy is counted in the energy. Bringing molecules together costs a gas's entropy here, so a barrier from the separate reactants probably grows too fast with temperature, by roughly 15 kJ/mol in 100 K, and these rates give no reliable activation energy."}, "known_errors": "These calculations missed their check against measurements, in every method. On 31 measured rates of molecules in water, ωB97M-V's barriers are 13 kJ/mol (17%) off on average, which is over a hundredfold in rate. It orders 49 of 53 clearly different pairs of molecules' rates rightly, but its differences are about as far off as the measured ones are large. Against 19 etch rates of Si, Ge and their compounds, each taken as one site's barrier, it's 27 kJ/mol (30%) off, and orders only 16 of 21 clear pairs rightly, so it doesn't predict selectivities. Its 22 activation energies are 30 kJ/mol (51%) too low on average. No molecule tested an oxidation, fluoride's attack on Si, or any bond of Si or Ge but Si–O, and nothing tested HfO₂, ZrO₂, a low-k film or any III–V compound but AlN. For four reactions of fluoroborates, ωB97M-V's barriers are 16 kJ/mol (17%) off on average. In our own tests, three new searches in place of the one, with an earlier and less thorough way of following them up, moved 102 barriers by 4 kJ/mol (6%) on average, 13 of them by over 10, and by at most 26. Converging and vibrating the structures again in a triple-zeta basis on every atom moved 21 smaller cases' barriers by 1.2 kJ/mol (1.4%) on average, and by at most 4. The forces leave out the grid's response. Adding it, on a finer grid, moved 34 structures' free energies by 0.3 kJ/mol on average (0.4% of a typical barrier), and by at most 3.", "separate_reactants": {"about": "The zero of every level is the cluster alone at 1 mol/L, and the etchant together with its waters at 1 mol/L, each in the continuum. The etchant's waters are arranged as in a further search, for forms with fewer hydrogen bonds, whose softer vibrations lower the free energy. ", "cluster": {"centre": "B2", "centre's_charge": 0.88, "centre's_neighbours": [{"atoms": "B2–O5", "group": "O(Si), which leaves", "length_ang": 1.493, "bond_order": 0.72, "charge": -0.94, "hydrogen_bonds_accepted": 0}, {"atoms": "B2–O1", "group": "OH", "length_ang": 1.477, "bond_order": 0.78, "charge": -0.85, "hydrogen_bonds_accepted": 0, "angle_from_the_leaving_atom": 109}, {"atoms": "B2–O3", "group": "OH", "length_ang": 1.475, "bond_order": 0.77, "charge": -0.84, "hydrogen_bonds_accepted": 0, "angle_from_the_leaving_atom": 107}, {"atoms": "B2–O4", "group": "OH", "length_ang": 1.473, "bond_order": 0.78, "charge": -0.85, "hydrogen_bonds_accepted": 0, "angle_from_the_leaving_atom": 112}], "highest_filled_eV": -9.996, "lowest_empty_eV": 0.833}, "etchant_with_its_waters": {"molecules": "HF₂⁻ + 3 H₂O", "highest_filled_eV": -11.33, "imaginary_modes_counted_as_real_per_cm": ["52i"]}}, "mechanism": "dissociative: the bond breaks before the new group binds", "lowest_path_found": [{"point": "the reactants' complex", "molecules": "BSiH₇O₄ + 2 F⁻ + 3 H₂O", "free_energy_at_25_C_kJ_per_mol": {"ωB97M-V": 28.1, "PBE0-D3(BJ)": 23.5, "r²SCAN-D4": 14.0, "LC-ωPBE-D3(BJ)": 31.5, "CCSD(T)": 35.4, "ωB97M-V in C-PCM": 19.1}, "energy_without_thermal_terms_by_ωB97M-V_kJ_per_mol": -55.7, "centre": "B2", "centre's_charge": 0.87, "centre's_neighbours": [{"atoms": "B2–O5", "group": "O(Si), which leaves", "length_ang": 1.469, "bond_order": 0.78, "charge": -0.92, "hydrogen_bonds_accepted": 0}, {"atoms": "B2–O1", "group": "OH", "length_ang": 1.445, "bond_order": 0.84, "charge": -0.81, "hydrogen_bonds_accepted": 0, "angle_from_the_leaving_atom": 114}, {"atoms": "B2–O3", "group": "OH₂", "length_ang": 1.558, "bond_order": 0.6, "charge": -0.65, "hydrogen_bonds_accepted": 0, "angle_from_the_leaving_atom": 103}, {"atoms": "B2–O4", "group": "OH", "length_ang": 1.451, "bond_order": 0.81, "charge": -0.79, "hydrogen_bonds_accepted": 1, "angle_from_the_leaving_atom": 113}]}, {"point": "saddle 1", "what": "Between the two ends of its descents, B2–O5 breaks and H18 moves from F7 to O5.", "unstable_mode_per_cm": "299i", "that_mode_mostly_changes": ["B2–O5", "F7–H18", "O5–H18"], "free_energy_at_25_C_kJ_per_mol": {"ωB97M-V": 51.6, "PBE0-D3(BJ)": 47.7, "r²SCAN-D4": 35.9, "LC-ωPBE-D3(BJ)": 57.2, "CCSD(T)": 62.4, "ωB97M-V in C-PCM": 42.9}, "energy_without_thermal_terms_by_ωB97M-V_kJ_per_mol": -23.0, "centre": "B2", "centre's_charge": 0.87, "centre's_neighbours": [{"atoms": "B2–O5", "group": "OH(Si), which leaves", "length_ang": 1.837, "bond_order": 0.36, "charge": -0.86, "hydrogen_bonds_accepted": 1}, {"atoms": "B2–O1", "group": "OH", "length_ang": 1.413, "bond_order": 0.9, "charge": -0.79, "hydrogen_bonds_accepted": 0, "angle_from_the_leaving_atom": 102}, {"atoms": "B2–O3", "group": "OH", "length_ang": 1.416, "bond_order": 0.89, "charge": -0.78, "hydrogen_bonds_accepted": 1, "angle_from_the_leaving_atom": 103}, {"atoms": "B2–O4", "group": "OH", "length_ang": 1.422, "bond_order": 0.88, "charge": -0.79, "hydrogen_bonds_accepted": 0, "angle_from_the_leaving_atom": 103}], "other_changing_bonds": [{"atoms": "O5–H18", "length_ang": 1.166, "bond_order": 0.46}, {"atoms": "F7–H18", "length_ang": 1.186, "bond_order": 0.36}]}, {"point": "intermediate 1", "what": "an intermediate with the bond broken and nothing in its place", "molecules": "BH₃O₃ + SiH₄O + 2 F⁻ + 3 H₂O", "free_energy_at_25_C_kJ_per_mol": {"ωB97M-V": 9.8, "PBE0-D3(BJ)": 2.0, "r²SCAN-D4": -6.2, "LC-ωPBE-D3(BJ)": 15.8, "CCSD(T)": 16.3, "ωB97M-V in C-PCM": 1.7}, "energy_without_thermal_terms_by_ωB97M-V_kJ_per_mol": -68.4, "centre": "B2", "centre's_charge": 0.95, "centre's_neighbours": [{"atoms": "B2–O5", "group": "OH(Si), which leaves", "length_ang": 4.471, "bond_order": 0, "charge": -0.95, "hydrogen_bonds_accepted": 0}, {"atoms": "B2–O1", "group": "OH", "length_ang": 1.369, "bond_order": 1.0, "charge": -0.77, "hydrogen_bonds_accepted": 1, "angle_from_the_leaving_atom": 89}, {"atoms": "B2–O3", "group": "OH", "length_ang": 1.383, "bond_order": 0.97, "charge": -0.76, "hydrogen_bonds_accepted": 0, "angle_from_the_leaving_atom": 137}, {"atoms": "B2–O4", "group": "OH", "length_ang": 1.365, "bond_order": 1.03, "charge": -0.78, "hydrogen_bonds_accepted": 0, "angle_from_the_leaving_atom": 50}], "imaginary_modes_counted_as_real_per_cm": ["15i"]}, {"point": "saddle 2", "what": "Between the two ends of its descents, B2–F8 forms.", "unstable_mode_per_cm": "244i", "that_mode_mostly_changes": ["B2–F8"], "free_energy_at_25_C_kJ_per_mol": {"ωB97M-V": 41.5, "PBE0-D3(BJ)": 40.2, "r²SCAN-D4": 28.6, "LC-ωPBE-D3(BJ)": 51.1, "CCSD(T)": 50.6, "ωB97M-V in C-PCM": 37.1}, "energy_without_thermal_terms_by_ωB97M-V_kJ_per_mol": -36.0, "centre": "B2", "centre's_charge": 0.91, "centre's_neighbours": [{"atoms": "B2–O5", "group": "OH(Si), which leaves", "length_ang": 3.704, "bond_order": 0, "charge": -0.94, "hydrogen_bonds_accepted": 1}, {"atoms": "B2–O1", "group": "OH", "length_ang": 1.408, "bond_order": 0.9, "charge": -0.78, "hydrogen_bonds_accepted": 1, "angle_from_the_leaving_atom": 87}, {"atoms": "B2–O3", "group": "OH", "length_ang": 1.408, "bond_order": 0.91, "charge": -0.78, "hydrogen_bonds_accepted": 0, "angle_from_the_leaving_atom": 73}, {"atoms": "B2–O4", "group": "OH", "length_ang": 1.392, "bond_order": 0.96, "charge": -0.8, "hydrogen_bonds_accepted": 0, "angle_from_the_leaving_atom": 136}, {"atoms": "B2–F8", "group": "F", "length_ang": 1.931, "bond_order": 0.28, "charge": -0.61, "hydrogen_bonds_accepted": 2, "angle_from_the_leaving_atom": 38}]}, {"point": "the products' complex", "molecules": "BH₃O₃F⁻ + SiH₄O + F⁻ + 3 H₂O", "free_energy_at_25_C_kJ_per_mol": {"ωB97M-V": 12.6, "PBE0-D3(BJ)": 11.1, "r²SCAN-D4": 2.1, "LC-ωPBE-D3(BJ)": 20.2, "CCSD(T)": 17.3, "ωB97M-V in C-PCM": 10.0}, "energy_without_thermal_terms_by_ωB97M-V_kJ_per_mol": -67.0, "centre": "B2", "centre's_charge": 0.93, "centre's_neighbours": [{"atoms": "B2–O5", "group": "OH(Si), which leaves", "length_ang": 3.517, "bond_order": 0, "charge": -0.93, "hydrogen_bonds_accepted": 1}, {"atoms": "B2–O1", "group": "OH", "length_ang": 1.467, "bond_order": 0.77, "charge": -0.79, "hydrogen_bonds_accepted": 1}, {"atoms": "B2–O3", "group": "OH", "length_ang": 1.449, "bond_order": 0.83, "charge": -0.82, "hydrogen_bonds_accepted": 0}, {"atoms": "B2–O4", "group": "OH", "length_ang": 1.467, "bond_order": 0.77, "charge": -0.79, "hydrogen_bonds_accepted": 1}, {"atoms": "B2–F8", "group": "F", "length_ang": 1.474, "bond_order": 0.64, "charge": -0.53, "hydrogen_bonds_accepted": 1}]}], "barrier": {"at_25_C_kJ_per_mol": {"ωB97M-V": 51.6, "PBE0-D3(BJ)": 47.7, "r²SCAN-D4": 35.9, "LC-ωPBE-D3(BJ)": 57.2, "CCSD(T)": 62.4, "ωB97M-V in C-PCM": 42.9}, "range_over_the_methods_kJ_per_mol": 26.5, "that_range_as_percent_of_ωB97M-V's_barrier": 51, "by_ωB97M-V_it_runs": "from the separate reactants to saddle 1", "its_parts_by_ωB97M-V_kJ_per_mol": {"energy_in_a_vacuum": 194.2, "the_continuum": -217.3, "zero_point_energy": 10.7, "thermal_enthalpy": -7.4, "minus_T_times_entropy": 71.5}, "the_same_rise_by_the_structures'_B3LYP-D4_kJ_per_mol": 43.8}, "rates": [{"celsius": 25, "barrier_by_ωB97M-V_kJ_per_mol": 51.6, "log10_of_the_rate_per_second_with_1_mol_per_L_of_etchant": {"ωB97M-V": 3.7, "PBE0-D3(BJ)": 4.4, "r²SCAN-D4": 6.5, "LC-ωPBE-D3(BJ)": 2.8, "CCSD(T)": 1.9, "ωB97M-V in C-PCM": 5.3}, "log10_of_the_dilute_rate_constant_from_the_separate_reactants_by_ωB97M-V_L_per_mol_s": 3.7}, {"celsius": 80, "barrier_by_ωB97M-V_kJ_per_mol": 64.2, "log10_of_the_rate_per_second_with_1_mol_per_L_of_etchant": {"ωB97M-V": 3.4, "PBE0-D3(BJ)": 4.0, "r²SCAN-D4": 5.7, "LC-ωPBE-D3(BJ)": 2.5, "CCSD(T)": 1.8, "ωB97M-V in C-PCM": 4.7}}], "other_minima": [{"point": "intermediate 2", "what": "an intermediate with the bond broken and nothing in its place", "molecules": "BH₃O₃ + SiH₃O⁻ + HF₂⁻ + 3 H₂O", "free_energy_at_25_C_kJ_per_mol": {"ωB97M-V": 26.5, "PBE0-D3(BJ)": 11.4, "r²SCAN-D4": 5.3, "LC-ωPBE-D3(BJ)": 31.7, "CCSD(T)": 30.3, "ωB97M-V in C-PCM": 11.1}, "energy_without_thermal_terms_by_ωB97M-V_kJ_per_mol": -42.2, "centre": "B2", "centre's_charge": 0.95, "centre's_neighbours": [{"atoms": "B2–O5", "group": "O(Si), which leaves", "length_ang": 3.453, "bond_order": 0, "charge": -1.04, "hydrogen_bonds_accepted": 3}, {"atoms": "B2–O1", "group": "OH", "length_ang": 1.375, "bond_order": 0.98, "charge": -0.78, "hydrogen_bonds_accepted": 1, "angle_from_the_leaving_atom": 86}, {"atoms": "B2–O3", "group": "OH", "length_ang": 1.385, "bond_order": 0.97, "charge": -0.76, "hydrogen_bonds_accepted": 0, "angle_from_the_leaving_atom": 156}, {"atoms": "B2–O4", "group": "OH", "length_ang": 1.359, "bond_order": 1.05, "charge": -0.78, "hydrogen_bonds_accepted": 0, "angle_from_the_leaving_atom": 41}], "imaginary_modes_counted_as_real_per_cm": ["30i"]}], "net_reaction": {"about": "That bond's reaction with the neutral reagent, between separate molecules in the continuum with no explicit water, each at 1 mol/L but for water, which is pure. Against eight measured equilibria, ωB97M-V's net reactions are 28 kJ/mol (109%) too favourable for the four in which HF replaces a borate's OH, and 6 (47%) off on average for the rest. Against the NBS tables (Wagman et al., J. Phys. Chem. Ref. Data 11, Suppl. 2, 1982), ωB97M-V in SMD hydrates a lone HF 14 kJ/mol (43%) too weakly, and a water 4 kJ/mol (16%) too strongly, which by itself makes the side with HF too high.", "smiles": "F + O[B-](O)(O)O[SiH3] >> O[B-](O)(O)F + O[SiH3]", "free_energy_at_25_C_kJ_per_mol": {"ωB97M-V": -49.6, "PBE0-D3(BJ)": -49.7, "r²SCAN-D4": -50.4, "LC-ωPBE-D3(BJ)": -50.3, "CCSD(T)": -47.5, "ωB97M-V in C-PCM": -48.6}, "energy_without_thermal_terms_by_ωB97M-V_kJ_per_mol": -43.1}, "other_saddles_or_held_points": {"about": "These are the structures' own B3LYP-D4 energies, with no thermal terms, above the reactants' complex. None is on the paths above.", "list": [{"between": ["intermediate 2", "intermediate 1"], "is_a_saddle": true, "energy_kJ_per_mol": 10.4, "changing_bonds_ang": ["O–H 1.22", "O–H 1.19"]}, {"between": ["the reactants' complex", "intermediate 2"], "is_a_saddle": true, "energy_kJ_per_mol": 43.3, "changing_bonds_ang": ["B–O 2.10"]}]}, "starts_in_the_search": 9033, "doubts": ["With a charge of -2, the continuum's errors are likely to be much larger than usual."], "series": ["B⁻–OSiH₃, with OH or F on the centre, in which what changes is the number of F groups on the centre", "[B(OH)₃–OSiH₃]⁻ with each etchant"], "structures_ang": {"the separate cluster": ["O 1.866 -0.916 0.755", "B 0.520 -0.709 0.184", "O 0.493 -0.813 -1.287", "O -0.373 -1.738 0.744", "O 0.063 0.669 0.531", "Si -1.081 1.557 -0.217", "H 2.458 -0.204 0.475", "H 0.748 -1.704 -1.563", "H -0.319 -1.740 1.709", "H -2.317 0.776 -0.502", "H -0.611 2.137 -1.506", "H -1.446 2.687 0.677"], "the reactants' complex": ["O -0.894 -2.255 -0.692", "B -0.215 -0.979 -0.665", "O 0.746 -0.976 0.561", "O -1.228 0.052 -0.536", "O 0.697 -0.762 -1.795", "Si 0.319 -0.157 -3.265", "F -0.261 -1.328 2.790", "F 1.973 1.159 0.896", "O 0.093 2.518 -0.255", "O -2.544 -0.310 1.881", "O 0.973 0.980 3.396", "H -0.271 -2.970 -0.875", "H 0.296 -1.161 1.473", "H -0.823 0.944 -0.471", "H 1.466 -0.416 -4.170", "H -0.894 -0.800 -3.842", "H 0.080 1.311 -3.226", "H 1.282 -0.105 0.667", "H 0.402 2.782 -1.134", "H 0.872 2.061 0.170", "H -1.763 -0.716 2.331", "H -2.183 -0.135 0.980", "H 0.489 0.130 3.268", "H 1.387 1.133 2.515"], "saddle 1": ["O 0.252 -0.065 -2.074", "B 0.793 0.601 -0.952", "O 0.083 1.662 -0.339", "O 2.186 0.840 -1.109", "O 0.741 -0.722 0.322", "Si 0.717 -2.289 -0.220", "F 2.047 -0.213 2.210", "F -2.520 1.412 -0.069", "O -1.727 -0.285 1.772", "O -2.522 -0.238 -2.018", "O 1.339 2.397 2.008", "H -0.730 -0.128 -2.062", "H -0.899 1.543 -0.266", "H 2.531 1.384 -0.388", "H -0.605 -2.623 -0.799", "H 0.954 -3.169 0.954", "H 1.780 -2.554 -1.222", "H 1.396 -0.478 1.255", "H -0.855 -0.464 1.370", "H -2.119 0.367 1.134", "H -2.600 0.396 -1.242", "H -2.748 -1.108 -1.658", "H 1.669 1.496 2.217", "H 0.836 2.240 1.175"], "intermediate 1": ["O 1.116 -0.717 -1.198", "B -0.150 -0.777 -1.719", "O -0.241 -1.328 -2.985", "O -1.291 -0.354 -1.101", "O -1.068 3.130 0.251", "Si -0.464 3.261 -1.276", "F -1.225 0.775 1.224", "F 1.334 -2.050 2.492", "O 1.673 -3.270 0.207", "O -1.263 -1.560 2.636", "O 1.383 0.254 1.272", "H 1.199 -0.313 -0.287", "H -1.153 -1.356 -3.309", "H -1.208 0.045 -0.192", "H -0.215 4.703 -1.515", "H 0.808 2.509 -1.430", "H -1.421 2.765 -2.300", "H -1.153 2.214 0.654", "H 1.543 -2.537 -0.420", "H 1.547 -2.838 1.097", "H -0.297 -1.787 2.607", "H -1.317 -0.707 2.153", "H 1.423 -0.603 1.782", "H 0.443 0.540 1.359"], "saddle 2": ["O -0.716 0.148 -1.508", "B 0.358 0.904 -0.998", "O 1.641 0.473 -1.387", "O 0.267 2.279 -0.802", "O 1.204 -2.030 1.099", "Si 2.838 -2.249 1.095", "F -2.040 3.196 0.062", "F 0.324 0.294 0.833", "O -1.409 1.781 2.223", "O -0.324 -2.582 -1.235", "O -3.208 1.170 -0.948", "H -1.612 0.496 -1.283", "H 1.636 -0.454 -1.661", "H -0.622 2.607 -0.507", "H 3.407 -2.117 -0.273", "H 3.102 -3.621 1.590", "H 3.515 -1.263 1.978", "H 0.217 -2.565 -0.420", "H -0.757 1.188 1.779", "H -1.699 2.370 1.483", "H -0.523 -1.628 -1.382", "H 0.850 -1.079 1.008", "H -2.826 2.000 -0.526", "H -3.623 0.684 -0.220"], "the products' complex": ["O 0.475 -1.063 0.173", "B 1.647 -0.440 0.799", "O 2.851 -0.869 0.117", "O 1.601 1.026 0.851", "O -0.090 -0.396 -2.259", "Si 0.217 1.142 -2.767", "F -1.981 -0.555 1.198", "F 1.672 -0.863 2.211", "O -1.018 1.923 1.146", "O -2.780 -0.868 -1.298", "O -0.815 -1.157 3.484", "H -0.376 -0.865 0.627", "H 2.794 -1.804 -0.125", "H 1.927 1.405 0.023", "H -0.851 2.084 -2.342", "H 0.273 1.125 -4.248", "H 1.512 1.631 -2.226", "H -2.530 -0.760 -0.345", "H -1.464 1.043 1.175", "H -0.068 1.679 1.046", "H -1.934 -0.737 -1.768", "H 0.177 -0.652 -1.309", "H -1.341 -0.948 2.671", "H 0.104 -1.082 3.164"], "intermediate 2": ["O -1.327 -1.043 1.397", "B -0.145 -1.460 1.963", "O -0.152 -1.795 3.308", "O 1.048 -1.575 1.322", "O 1.290 -0.615 -1.061", "Si 2.327 -1.190 -2.152", "F -1.056 2.934 -0.010", "F -2.154 1.885 -1.729", "O -1.311 -0.687 -1.239", "O -1.914 1.643 2.215", "O 1.489 1.890 -0.086", "H -0.307 -0.637 -1.282", "H -1.033 -1.719 3.702", "H 1.105 -1.224 0.372", "H 1.649 -1.665 -3.399", "H 3.329 -0.167 -2.588", "H 3.118 -2.353 -1.640", "H -1.642 2.398 -0.923", "H -1.629 0.214 -1.459", "H -1.316 -0.899 0.406", "H -1.600 2.137 1.425", "H -1.752 0.706 1.988", "H 0.576 2.245 -0.063", "H 1.407 0.974 -0.466"]}, "run_times": ["search by a learned potential (OrbMol-v2) plus a model of solvation (24 atoms): 634 s on 32 vCPUs (AMD EPYC).", "convergence of saddles, with the descents to their ends, by B3LYP-D4 in C-PCM water, in PySCF, 4 runs (24 atoms): 415 to 530 s each on 8 vCPUs (AMD EPYC).", "relaxation of the lowest candidates by B3LYP-D4 in C-PCM water, in PySCF, 5 runs (24 atoms): 59 to 380 s each on 8 vCPUs (AMD EPYC).", "vibrations by B3LYP-D4 in C-PCM water, in PySCF, 6 runs (24 atoms): 560 to 816 s each on 16 vCPUs (AMD EPYC, Intel Xeon).", "def2-TZVPD single points in PySCF, in four functionals in SMD water, and in ωB97M-V also in C-PCM and a vacuum, 13 runs (2 to 24 atoms): 11 to 989 s each on 4 vCPUs (AMD EPYC, Intel Xeon).", "search by a learned potential (OrbMol-v2) plus a model of solvation, 2 runs (12 atoms): 84 to 333 s each on 16 vCPUs (AMD EPYC, Intel Xeon).", "relaxation of the lowest candidates by B3LYP-D4 in C-PCM water, in PySCF, 5 runs (2 to 12 atoms): 12 to 126 s each on 4 vCPUs (AMD EPYC).", "vibrations by B3LYP-D4 in C-PCM water, in PySCF, 5 runs (2 to 12 atoms): 7 to 203 s each on 4 vCPUs (AMD EPYC).", "search by a learned potential (OrbMol-v2) plus a model of solvation, 3 runs (2 to 8 atoms): 11 to 34 s each on 4 vCPUs (AMD EPYC)."]}